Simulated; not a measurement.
{"material": "amorphous SiO₂/largely crystalline HfO₂ with an oxide layer of 50% B and 50% Ba, at 10.9×10¹⁴ cations/cm²", "family": "thinner and thicker dipole layers between amorphous silica and largely crystalline hafnia", "design": {"dopant": "B", "codopant": "Ba", "share": 50, "cations": 12}, "added_cations_1e14_per_cm2": {"B": 5.44, "Ba": 5.44}, "method": "Learned potentials made this structure. NEP89 quenched the two films, and PET-MAD relaxed them, and then, with every mass set to 25 u, melted the middle of the stack at 5000 K, held it at 3200 K for 4.5 ps, cooled it to 1400 K in 9 ps and then to 100 K, and relaxed it. r²SCAN at 500 eV (PAW, Γ point, dipole correction) then relaxed it for up to 12 steps, towards 0.12 eV/Å. Atoms tagged 0 stayed where the potentials put them, and those tagged 2 moved as one body. The undoped stacks' and crystalline oxides' values were calculated beforehand in the DFT code, with the same PAW files. A threshold shift is the vacuum step of a blank, which is the same stack with a layer of HfO₂, less this stack's. The blank's layer has as many cations as this one. What HSE06 adds to the blank is taken from a blank with eight. No cell was tested for whether bonds still join the silica to the hafnia.", "check_against_measurements": "At this dose the method failed its check. With La, Al and Y, mean shifts from the blank were 0.37 V off, where predicting no shift gives 0.29, though the three came out in the measured order. From the stack with no layer, which wasn't the check's zero, they were 0.20 V off. The measured values were interpolated or scaled from other doses, and the other elements and quantities are unchecked at this one. No measured shift was compared for B. No measured shift was compared for Ba.", "limits": "There is no silicon channel, gate metal or fixed charge, and the layer was put at the interface by hand. The potentials have no explicit long-range electrostatics. PET-MAD's energies favour large dipoles more than r²SCAN's do, so it probably exaggerates differences between layers. The slab's free faces can set its gap. The melt's height is fixed by an assumed volume for each oxide, which the added thickness mostly repeats.", "note": "This is one small glass. Its step scatters from glass to glass by 0.6 to 1.2 V, depending on the layer, so only the mean of many is a prediction. A state's shares are as the DFT code divides it among the atoms, and another division would give other shares.", "zero_of_the_shifts": "The blank only adds HfO₂ to HfO₂, which should shift nothing, yet its vacuum step lies 0.41 ± 0.05 V from that of the stack with no layer, for an unknown cause. So the zero of these shifts is unsure by about that much, and those from the blank were mostly more negative than the measured ones.", "threshold_shift_of_all_cells_V": {"mean": -1.171, "standard_error": 0.091, "cells": 126, "mean_from_the_stack_with_no_layer": -0.758}, "r2SCAN": {"vacuum_step_hafnia_less_silica_eV": -0.223, "slab_gap_eV": 3.467, "highest_filled_state_shares": {"Si": 0.0, "O": 0.91, "Hf": 0.01, "B": 0.01, "Ba": 0.07}, "lowest_empty_state_shares": {"Si": 0.31, "O": 0.68, "Hf": 0.0, "B": 0.01, "Ba": 0.01}, "threshold_shift_V": -1.63, "largest_force_left_eV_per_angstrom": 0.108, "dopants": {"B": {"effective_coordination_number": 2.97, "oxygen_bond_angstrom": 1.376, "share_of_its_oxygens_on_Si": 0.24, "share_of_its_oxygens_on_Hf": 0.47}, "Ba": {"effective_coordination_number": 5.87, "oxygen_bond_angstrom": 2.75, "share_of_its_oxygens_on_Si": 0.25, "share_of_its_oxygens_on_Hf": 0.61}}, "Si_O_Si_bridges": 44, "oxygens_on_one_Si": 8, "O_O_bonds": 0}, "structure_from_the_learned_potentials": {"cell_angstrom": [10.5, 10.5, 30.0], "elements": "Si O O O O O O Si O Si O O Si O Si Si O O O O O O O Si O Si Si Si O Si O O Si O Si O O O Si Si O O O O O O Si Si O O O O O O Si Si O O O O O Si Si O O O O Si O Si O Si Hf O O Hf O O Hf Hf Hf O O Hf O O Hf O O O O O O Hf Hf O O Hf O O O O O O O O Hf O O Hf O O Hf Hf O O Hf O O O O O O Hf O Hf O O O Hf O O O Hf Hf Hf Hf O O O O O Hf Hf B O Ba O Ba O Ba O O B B O O B O O O O B O Ba O O O B Ba Ba", "tags": "111010101010111010011001010101100011111010010110000111001101001101000001211112221112221121212212111211121112221221221211222121111212212121212222111111111111111111111111111", "positions_angstrom": [[7.072, 4.112, 11.827], [4.255, 9.383, 9.607], [8.4, 0.705, 17.446], [4.388, 4.452, 5.887], [4.888, 6.891, 10.273], [7.135, 4.186, 5.82], [2.788, 7.597, 11.471], [8.097, 5.47, 6.196], [6.076, 2.836, 11.786], [2.338, 1.19, 5.632], [6.363, 1.391, 9.604], [5.652, 2.505, 7.265], [5.362, 8.184, 9.397], [7.318, 6.685, 9.337], [5.037, 5.434, 13.544], [0.326, 8.301, 8.257], [8.754, 4.772, 15.389], [5.387, 7.601, 7.865], [7.51, 8.94, 6.798], [7.382, 0.505, 11.961], [0.113, 3.745, 13.919], [2.685, 3.723, 7.6], [7.8, 0.941, 7.389], [1.303, 4.542, 10.289], [9.202, 10.196, 5.243], [6.248, 1.289, 11.24], [0.176, 9.542, 5.574], [10.185, 6.784, 11.507], [9.549, 5.746, 5.495], [3.648, 0.213, 10.308], [8.657, 7.339, 11.384], [5.148, 8.707, 5.603], [6.307, 1.23, 8.036], [0.181, 9.492, 7.189], [1.781, 8.675, 10.873], [6.357, 5.37, 12.515], [9.418, 8.354, 9.118], [2.726, 5.289, 10.065], [7.342, 5.167, 8.912], [5.132, 10.328, 5.86], [5.037, 6.702, 14.508], [1.743, 5.409, 5.66], [5.978, 4.854, 8.101], [0.177, 5.783, 10.277], [0.517, 6.892, 7.466], [3.239, 1.497, 9.367], [3.608, 6.278, 11.033], [0.481, 6.482, 5.892], [0.49, 7.967, 5.107], [2.345, 2.781, 5.174], [3.814, 0.568, 5.314], [6.778, 8.893, 9.941], [1.54, 8.493, 9.279], [0.411, 8.263, 11.659], [2.765, 4.144, 6.029], [6.256, 7.944, 6.534], [7.584, 4.316, 10.269], [3.843, 5.428, 12.372], [8.501, 5.274, 7.771], [4.664, 0.764, 11.445], [6.557, 0.323, 5.197], [7.849, 10.387, 6.128], [8.99, 3.622, 14.244], [8.508, 2.207, 14.854], [1.267, 0.123, 5.002], [1.2, 3.156, 9.406], [5.297, 0.058, 7.485], [2.272, 2.344, 8.345], [1.971, 1.234, 7.215], [5.749, 4.013, 6.711], [7.004, 6.656, 5.916], [8.095, 7.921, 9.947], [9.962, 2.195, 24.563], [4.742, 0.191, 20.749], [6.888, 3.904, 21.265], [0.47, 5.882, 20.9], [9.872, 0.461, 21.134], [3.565, 3.944, 24.989], [2.122, 7.442, 23.468], [4.713, 5.692, 24.555], [2.834, 3.963, 19.453], [7.01, 5.507, 19.172], [4.667, 7.48, 21.004], [9.961, 5.694, 24.571], [5.962, 5.693, 22.97], [6.004, 0.442, 24.937], [0.36, 2.281, 20.872], [1.818, 3.928, 21.306], [8.813, 7.445, 24.998], [6.839, 10.277, 15.456], [8.816, 0.451, 24.997], [4.139, 2.549, 20.155], [8.814, 3.943, 24.993], [4.711, 9.19, 24.561], [0.589, 9.226, 20.728], [0.712, 9.188, 22.986], [7.045, 2.132, 19.318], [8.215, 3.904, 19.311], [10.024, 7.515, 20.385], [0.756, 3.946, 24.936], [7.183, 7.429, 21.362], [10.2, 9.811, 18.937], [9.723, 4.241, 20.717], [3.24, 9.191, 23.174], [1.875, 0.536, 21.338], [1.675, 2.17, 19.333], [3.246, 7.297, 19.46], [8.492, 2.196, 23.174], [0.756, 0.444, 24.936], [7.378, 7.444, 23.464], [9.577, 2.232, 19.261], [3.564, 7.442, 24.988], [9.963, 9.194, 24.573], [5.982, 5.834, 20.829], [8.491, 9.196, 23.186], [3.236, 5.693, 23.172], [8.571, 0.448, 19.503], [0.719, 2.193, 22.98], [4.291, 5.334, 19.738], [7.204, 0.372, 21.308], [0.71, 5.697, 22.984], [3.243, 2.191, 23.179], [6.005, 3.949, 24.936], [5.892, 2.001, 20.904], [3.565, 0.44, 24.992], [5.968, 9.034, 20.855], [3.306, 7.005, 17.556], [3.009, 0.08, 14.391], [3.5, 0.936, 17.721], [7.379, 0.446, 23.469], [1.9, 7.427, 21.34], [8.49, 5.696, 23.183], [6.004, 7.439, 24.932], [7.176, 1.619, 16.306], [7.376, 3.946, 23.464], [3.099, 0.617, 19.707], [4.711, 2.193, 24.568], [5.103, 8.606, 18.848], [5.965, 2.199, 22.985], [8.617, 8.667, 15.673], [0.755, 7.445, 24.946], [5.965, 9.189, 22.979], [2.127, 3.942, 23.463], [2.128, 0.442, 23.465], [0.409, 4.562, 12.861], [0.762, 0.836, 14.422], [0.487, 1.274, 17.026], [1.183, 4.021, 11.859], [3.182, 2.338, 13.374], [2.308, 9.212, 19.455], [4.065, 8.805, 15.8], [1.68, 5.717, 19.297], [8.376, 3.82, 12.759], [8.654, 4.475, 16.748], [7.442, 9.156, 16.025], [1.381, 9.474, 15.797], [6.606, 8.472, 16.982], [1.713, 10.417, 14.82], [10.437, 5.861, 12.826], [7.242, 9.327, 19.159], [5.272, 2.127, 16.684], [9.39, 4.985, 17.749], [4.063, 2.13, 17.314], [4.836, 4.08, 14.389], [9.101, 10.145, 13.528], [7.689, 3.558, 17.145], [2.276, 10.208, 11.077], [3.406, 3.342, 17.546], [6.319, 8.801, 18.272], [10.443, 7.73, 17.276], [5.229, 5.263, 16.788]]}, "structure_after_r2SCAN": {"cell_angstrom": [10.5, 10.5, 30.0], "elements": "Si O O O O O O Si O Si O O Si O Si Si O O O O O O O Si O Si Si Si O Si O O Si O Si O O O Si Si O O O O O O Si Si O O O O O O Si Si O O O O O Si Si O O O O Si O Si O Si Hf O O Hf O O Hf Hf Hf O O Hf O O Hf O O O O O O Hf Hf O O Hf O O O O O O O O Hf O O Hf O O Hf Hf O O Hf O O O O O O Hf O Hf O O O Hf O O O Hf Hf Hf Hf O O O O O Hf Hf B O Ba O Ba O Ba O O B B O O B O O O O B O Ba O O O B Ba Ba", "tags": "111010101010111010011001010101100011111010010110000111001101001101000001211112221112221121212212111211121112221221221211222121111212212121212222111111111111111111111111111", "positions_angstrom": [[7.162, 4.023, 11.775], [4.268, 9.374, 9.585], [8.471, 0.472, 17.235], [4.388, 4.452, 5.887], [4.906, 6.88, 10.259], [7.135, 4.186, 5.82], [2.804, 7.562, 11.455], [8.097, 5.47, 6.196], [6.155, 2.762, 11.776], [2.338, 1.19, 5.632], [6.377, 1.366, 9.594], [5.652, 2.505, 7.265], [5.372, 8.176, 9.398], [7.333, 6.636, 9.385], [5.15, 5.345, 13.46], [0.326, 8.301, 8.257], [8.737, 4.637, 15.285], [5.387, 7.601, 7.865], [7.51, 8.94, 6.798], [7.418, 0.406, 11.91], [0.205, 3.718, 13.897], [2.685, 3.723, 7.6], [7.8, 0.941, 7.389], [1.331, 4.533, 10.278], [9.202, 10.196, 5.243], [6.286, 1.221, 11.231], [0.176, 9.542, 5.574], [10.222, 6.762, 11.513], [9.549, 5.746, 5.495], [3.666, 0.203, 10.292], [8.695, 7.318, 11.394], [5.148, 8.707, 5.603], [6.307, 1.23, 8.036], [0.181, 9.492, 7.189], [1.813, 8.654, 10.859], [6.455, 5.303, 12.417], [9.418, 8.332, 9.11], [2.75, 5.278, 10.033], [7.353, 5.133, 8.913], [5.132, 10.328, 5.86], [5.165, 6.592, 14.439], [1.743, 5.409, 5.66], [5.978, 4.854, 8.101], [0.197, 5.766, 10.273], [0.517, 6.892, 7.466], [3.254, 1.495, 9.356], [3.638, 6.25, 11.014], [0.481, 6.482, 5.892], [0.49, 7.967, 5.107], [2.345, 2.781, 5.174], [3.814, 0.568, 5.314], [6.798, 8.862, 9.922], [1.552, 8.48, 9.265], [0.44, 8.249, 11.639], [2.765, 4.144, 6.029], [6.256, 7.944, 6.534], [7.64, 4.218, 10.207], [3.921, 5.389, 12.324], [8.501, 5.274, 7.771], [4.694, 0.73, 11.423], [6.557, 0.323, 5.197], [7.849, 10.387, 6.128], [9.082, 3.508, 14.155], [8.666, 2.055, 14.719], [1.267, 0.123, 5.002], [1.201, 3.149, 9.39], [5.297, 0.058, 7.485], [2.272, 2.344, 8.345], [1.971, 1.234, 7.215], [5.749, 4.013, 6.711], [7.004, 6.656, 5.916], [8.111, 7.886, 9.963], [10.023, 1.901, 24.332], [4.83, -0.118, 20.437], [6.952, 3.611, 21.029], [0.528, 5.597, 20.67], [9.938, 0.166, 20.923], [3.625, 3.65, 24.759], [2.183, 7.148, 23.237], [4.774, 5.398, 24.325], [2.897, 3.667, 19.224], [7.059, 5.226, 18.961], [4.72, 7.209, 20.777], [10.021, 5.4, 24.341], [6.023, 5.399, 22.74], [6.065, 0.148, 24.706], [0.431, 1.998, 20.66], [1.896, 3.633, 21.075], [8.874, 7.151, 24.768], [7.017, 10.076, 15.199], [8.877, 0.157, 24.767], [4.196, 2.263, 19.944], [8.874, 3.649, 24.762], [4.772, 8.896, 24.331], [0.657, 8.942, 20.492], [0.773, 8.894, 22.756], [7.096, 1.834, 19.097], [8.264, 3.612, 19.16], [10.093, 7.237, 20.168], [0.816, 3.652, 24.705], [7.243, 7.129, 21.124], [10.288, 9.547, 18.706], [9.791, 3.951, 20.544], [3.301, 8.897, 22.943], [1.949, 0.255, 21.104], [1.728, 1.889, 19.098], [3.284, 6.997, 19.243], [8.552, 1.901, 22.943], [0.817, 0.15, 24.706], [7.438, 7.15, 23.234], [9.63, 1.961, 19.072], [3.625, 7.148, 24.758], [10.024, 8.9, 24.343], [6.025, 5.551, 20.605], [8.551, 8.902, 22.956], [3.297, 5.399, 22.942], [8.648, 0.167, 19.301], [0.78, 1.899, 22.75], [4.348, 5.066, 19.475], [7.269, 0.08, 21.084], [0.771, 5.403, 22.754], [3.304, 1.897, 22.949], [6.066, 3.655, 24.706], [5.948, 1.69, 20.677], [3.626, 0.146, 24.762], [6.053, 8.729, 20.615], [3.25, 6.796, 17.322], [3.161, -0.119, 14.149], [3.568, 0.652, 17.487], [7.439, 0.151, 23.239], [1.966, 7.134, 21.1], [8.55, 5.402, 22.953], [6.065, 7.145, 24.702], [7.27, 1.404, 16.106], [7.436, 3.652, 23.234], [3.157, 0.338, 19.476], [4.772, 1.898, 24.338], [5.265, 8.198, 18.575], [6.026, 1.905, 22.755], [8.793, 8.464, 15.424], [0.815, 7.151, 24.715], [6.026, 8.894, 22.749], [2.187, 3.648, 23.233], [2.188, 0.147, 23.235], [0.49, 4.547, 12.85], [0.974, 0.792, 14.216], [0.531, 1.028, 16.832], [1.255, 4.016, 11.841], [3.234, 2.244, 13.39], [2.387, 8.932, 19.224], [4.162, 8.663, 15.679], [1.743, 5.411, 19.071], [8.495, 3.73, 12.659], [8.689, 4.26, 16.631], [7.612, 8.946, 15.771], [1.449, 9.325, 15.501], [6.768, 8.266, 16.714], [1.864, 10.285, 14.578], [10.523, 5.852, 12.828], [7.347, 9.052, 18.932], [5.333, 1.82, 16.418], [9.465, 4.719, 17.621], [4.137, 1.842, 17.073], [4.972, 3.969, 14.263], [9.27, 10.065, 13.398], [7.732, 3.32, 16.989], [2.296, 10.19, 11.047], [3.495, 3.056, 17.317], [6.472, 8.494, 18.02], [10.66, 7.468, 16.997], [5.305, 5.08, 16.674]]}, "run_times": ["melt and quench of 2 cells with the learned potential PET-MAD, 64 runs (171 atoms): 2,115 to 7,243 s each on 4 vCPUs (AMD EPYC, Intel Xeon).", "r²SCAN relaxation, 126 runs (171 atoms): 145 to 894 s each on 16 vCPUs (AMD EPYC, Intel Xeon).", "HSE06 single point, 4 runs (171 atoms): 556 to 896 s each on 16 vCPUs (AMD EPYC, Intel Xeon)."]}